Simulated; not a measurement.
{"formula": "CaO3", "space_group": "Aea2", "property": "shifts of the vibrations at Γ with pressure", "method": {"name": "harmonic modes at Γ, from force constants by perturbation theory in r²SCAN, in cells with 2% less and more volume, with the shape and atoms relaxed", "program": "The DFT code, with our own scripts for the modes and their slopes", "known_error": "In our tests on 14 insulators without moments, half of 62 measured slopes, all under 10 cm⁻¹ per GPa, were met within 0.4, and nine in ten within 1.1."}, "notes": ["A Grüneisen parameter is −d ln ν/d ln V, and a slope is that times the frequency over the bulk modulus, both at zero pressure and 0 K.", "In our tests, two codes' Grüneisen parameters differed by up to 0.15 for lines above 170 cm⁻¹, and mostly by up to 0.4 for those from 90 to 150, and none under 90 was compared. For a line near 90 cm⁻¹ that pressure softens fast, they were −5.9 and −4.4.", "Polar modes are taken at their transverse frequencies.", "The remaining notes are on the crystal's structure and ground state.", "The gap in r²SCAN is typically 20 to 30% too narrow, by our tests."], "structure": {"cell": {"a": 5.656, "b": 6.08, "c": 5.607}, "sites": [["Ca", "4a", 0, 0, 0], ["O", "4a", 0, 0, 0.468], ["O", "8b", 0.1319, 0.1465, 0.6217]], "relaxed_in": "r²SCAN", "starting_structure": "a calculated one from the Open Quantum Materials Database"}, "values": {"highest_mode_slope_cm-1_per_GPa": 2.6, "highest_mode_gruneisen_parameter": 0.23, "least_gruneisen_parameter_of_modes_from_50_cm-1": -1.1, "modes": [{"frequency_cm-1": 92, "symmetry": "B1", "allowed_in": "Raman and infrared", "gruneisen_parameter": -1.1, "slope_cm-1_per_GPa": -1.2, "kinetic_energy_and_motion": "O 57%, Ca 43%"}, {"frequency_cm-1": 148, "symmetry": "B2", "allowed_in": "Raman and infrared", "gruneisen_parameter": 1.4, "slope_cm-1_per_GPa": 2.5, "kinetic_energy_and_motion": "O 95%; turns O₃ groups"}, {"frequency_cm-1": 162, "symmetry": "A2", "allowed_in": "Raman", "gruneisen_parameter": 0.8, "slope_cm-1_per_GPa": 1.6, "kinetic_energy_and_motion": "Ca 59%, O 41%"}, {"frequency_cm-1": 167, "symmetry": "B1", "allowed_in": "Raman and infrared", "gruneisen_parameter": 1.1, "slope_cm-1_per_GPa": 2.3, "kinetic_energy_and_motion": "O 81%, Ca 19%; turns O₃ groups"}, {"frequency_cm-1": 175, "symmetry": "B2", "allowed_in": "Raman and infrared", "gruneisen_parameter": 1.44, "slope_cm-1_per_GPa": 3.2, "kinetic_energy_and_motion": "O 72%, Ca 28%"}, {"frequency_cm-1": 180, "symmetry": "B1", "allowed_in": "Raman and infrared", "gruneisen_parameter": 1.01, "slope_cm-1_per_GPa": 2.3, "kinetic_energy_and_motion": "O 65%, Ca 35%"}, {"frequency_cm-1": 237, "symmetry": "B2", "allowed_in": "Raman and infrared", "gruneisen_parameter": 0.68, "slope_cm-1_per_GPa": 2.0, "kinetic_energy_and_motion": "Ca 80%, O 20%"}, {"frequency_cm-1": 256, "symmetry": "A1", "allowed_in": "Raman and infrared", "gruneisen_parameter": 2.13, "slope_cm-1_per_GPa": 6.9, "kinetic_energy_and_motion": "Ca 53%, O 47%"}, {"frequency_cm-1": 259, "symmetry": "A2", "allowed_in": "Raman", "gruneisen_parameter": 2.1, "slope_cm-1_per_GPa": 6.9, "kinetic_energy_and_motion": "O 68%, Ca 32%; shifts O₃ groups"}, {"frequency_cm-1": 291, "symmetry": "B2", "allowed_in": "Raman and infrared", "gruneisen_parameter": 2.06, "slope_cm-1_per_GPa": 7.6, "kinetic_energy_and_motion": "O 85%, Ca 15%; turns O₃ groups"}, {"frequency_cm-1": 315, "symmetry": "B1", "allowed_in": "Raman and infrared", "gruneisen_parameter": 2.41, "slope_cm-1_per_GPa": 9.6, "kinetic_energy_and_motion": "O 66%, Ca 34%"}, {"frequency_cm-1": 320, "symmetry": "A1", "allowed_in": "Raman and infrared", "gruneisen_parameter": 1.75, "slope_cm-1_per_GPa": 7.0, "kinetic_energy_and_motion": "O 100%; turns O₃ groups"}, {"frequency_cm-1": 359, "symmetry": "A2", "allowed_in": "Raman", "gruneisen_parameter": 1.68, "slope_cm-1_per_GPa": 7.6, "kinetic_energy_and_motion": "O 92%; turns O₃ groups"}, {"frequency_cm-1": 364, "symmetry": "B2", "allowed_in": "Raman and infrared", "gruneisen_parameter": 2.03, "slope_cm-1_per_GPa": 9.3, "kinetic_energy_and_motion": "O 75%, Ca 25%"}, {"frequency_cm-1": 364, "symmetry": "B1", "allowed_in": "Raman and infrared", "gruneisen_parameter": 1.81, "slope_cm-1_per_GPa": 8.3, "kinetic_energy_and_motion": "O 77%, Ca 23%"}, {"frequency_cm-1": 557, "symmetry": "A2", "allowed_in": "Raman", "gruneisen_parameter": 0.38, "slope_cm-1_per_GPa": 2.7, "kinetic_energy_and_motion": "O 100%; bends O₃ groups"}, {"frequency_cm-1": 574, "symmetry": "A1", "allowed_in": "Raman and infrared", "gruneisen_parameter": 0.48, "slope_cm-1_per_GPa": 3.5, "kinetic_energy_and_motion": "O 99%; bends O₃ groups"}, {"frequency_cm-1": 769, "symmetry": "B2", "allowed_in": "Raman and infrared", "gruneisen_parameter": 0.26, "slope_cm-1_per_GPa": 2.5, "kinetic_energy_and_motion": "O 100%; stretches O–O antisymmetrically"}, {"frequency_cm-1": 772, "symmetry": "B1", "allowed_in": "Raman and infrared", "gruneisen_parameter": 0.33, "slope_cm-1_per_GPa": 3.2, "kinetic_energy_and_motion": "O 100%; stretches O–O antisymmetrically"}, {"frequency_cm-1": 916, "symmetry": "A2", "allowed_in": "Raman", "gruneisen_parameter": 0.22, "slope_cm-1_per_GPa": 2.5, "kinetic_energy_and_motion": "O 100%; stretches O–O symmetrically"}, {"frequency_cm-1": 928, "symmetry": "A1", "allowed_in": "Raman and infrared", "gruneisen_parameter": 0.23, "slope_cm-1_per_GPa": 2.6, "kinetic_energy_and_motion": "O 100%; stretches O–O symmetrically"}], "bulk_modulus_GPa": 79, "percent_change_of_axes_for_1_percent_of_volume": {"a": 0.54, "b": 0.07, "c": 0.4}}, "ground_state": {"method": "r²SCAN", "program": "dft", "energy_above_hull_meV_per_atom": 89, "magnetic_order": "none"}, "notes_on_the_results": {"notes": ["A separate calculation of its harmonic spectrum, by frozen waves, found no imaginary mode at its own wavevectors."]}, "run_times": {"this_property": ["r²SCAN relaxation in a fixed cell, 8 runs (8 atoms, 392 k-points): from 6 s (1 step) to 11 s (4 steps) on 16 vCPUs (AMD EPYC), summing to 67 s.", "r²SCAN DFPT Γ-point phonons with their ground state, 3 runs (8 atoms, 96 k-points): 10 to 17 s each on 16 vCPUs (Intel Xeon), summing to 40 s.", "Together these used 29 vCPU-minutes."]}}